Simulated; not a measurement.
{"formula": "ThCu5In", "space_group": "Pnma", "property": "Bader charges", "method": {"name": "r²SCAN, with Bader's analysis of the density", "program": "our DFT code", "known_error": "In our tests on over 100 crystals, our DFT code's and VASP's mean charges of an element differed by 0.01 e in the median, and by about 0.3 e at most, in perchlorates, where our DFT code's match a calculation with all the electrons."}, "notes": ["Sites are numbered by element in the order of the structure's list, and are given only where an element's atoms differ by 0.05 e or more.", "A Bader charge is not an oxidation state: in a salt it's usually smaller, and in an alloy it also counts how the atoms share the space.", "Our own script averages the atoms' charges, and gives any maximum of the density on a bond between two like atoms of a non-metal or metalloid to those atoms.", "Electrons between the atoms, as in an electride, count as an atom's unless the density has a maximum there.", "The values leave out spin–orbit coupling."], "structure": {"cell": {"a": 8.272, "b": 5.05, "c": 10.575}, "sites": [["Th", "4c", 0.2472, 0.25, 0.0597], ["Cu", "4c", 0.0839, 0.25, 0.5165], ["Cu", "4c", 0.1801, 0.25, 0.7451], ["Cu", "4c", 0.4379, 0.25, 0.6076], ["Cu", "8d", 0.0685, 0.0005, 0.3128], ["In", "4c", 0.3608, 0.25, 0.3618]], "relaxed_in": "r²SCAN", "starting_structure": "a calculated one from the Materials Project"}, "values": {"mean_charges_e": {"Th": 1.7, "Cu": -0.33, "In": -0.03}, "charges_of_unlike_sites_e": {"Cu1": -0.4, "Cu2": -0.28, "Cu3": -0.43, "Cu4": -0.27}, "mean_basin_volumes_Å3": {"Th": 21.6, "Cu": 13.9, "In": 19.5}}, "ground_state": {"method": "r²SCAN", "program": "our DFT code", "energy_above_hull_meV_per_atom": 0, "magnetic_order": "none"}, "run_times": {"this_property": ["Our DFT code, r²SCAN single point with Bader charges (28 atoms, 200 k-points): 31 s on 16 vCPUs (AMD EPYC)."]}}